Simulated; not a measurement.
{"subject": "Segregation of W in place of Ru to the coincidence interface of RuAl(110) with N-terminated TiN(111)", "series": ["Guests in place of Ru at the coincidence interface of RuAl(110) with N-terminated TiN(111), in which the guest changes", "W in place of Ru at the interfaces of RuAl (CsCl type), in which the other material or the faces that meet changes"], "method": "Plane-wave PAW r²SCAN, at a cutoff of 510 eV, with no spin–orbit coupling, zero-point energy or entropy. The periodic cell has 303 sites and one guest for every 1.64 nm² of the interface, 8.9 Å from its images. Its size is fixed, and its second interface, whose atoms are held, is 12.1 Å away across the RuAl. The learned potential PET-MAD proposed forms at the interface from 104 starts. r²SCAN relaxed 7 of those forms, mostly the likeliest to be lowest. The perfect crystal, in a cell of 128 sites, was searched likewise. Throughout, the perfect crystal included, the guest replaces one Ru atom. It may prefer another sort of site, which isn't compared here. A guest beside a vacancy wasn't tried, and a large one may lie lower there. Nor was it tried on the sites of the TiN or inside that, where it may lie lower. Relaxations ran to 0.015 eV/Å, looser than the program's default, on 3 k-points with a Gaussian smearing of 0.25 eV. Each energy is a single point on 18 k-points, at a smearing of 0.15 eV, with a search for lower electronic states, extrapolated to no smearing. In those the program solves a few k-points and interpolates to the rest, which isn't its default, and the search's trials take a coarser mesh. The other cells' meshes are about as dense. The other methods are such single points on r²SCAN's lowest structures, scaled to their own volume of RuAl: PBEsol (480 eV, lengths × 0.9975) and RPBE (480 eV, lengths × 1.0131). Neighbours are an element's atoms up to 1.25 times as far as its nearest. A segregation energy is a form's energy less that of the guest's lowest form in the perfect crystal, so a negative one means that the interface binds it. Whether the guest would dissolve or precipitate isn't tested.", "known_errors": "In our tests on 6 cases at interfaces, twice the area moved the lowest segregation energy by 0.04 eV on average (8% of the mean size, and at most 0.11 eV), and the change in the work of separation by 0.07 eV on average (8% of the mean size, and at most 0.18 eV). Harder searches on other potentials found a form over 0.05 eV lower, in the bulk or at the interface, in none of 20 random cases, and on the faces in 4 of 20. None of those tests had a compound wire or SiO2. ", "lab_check": "Too few measurements could be compared to pass or fail our segregation energies at interfaces. Against the only one, a loosely measured enthalpy at Al's interface with Al₂O₃, r²SCAN bound the guest too weakly, by 57% of the measured size.", "clean_interface": {"method": "r²SCAN", "surface_cells_of_wire_and_partner": [13, 21], "angle_between_their_shortest_lattice_vectors_deg": 11.3, "wire_strain_percent": 0, "partner_principal_strains_percent": [1.7, -1.2], "wire_thickness_A": 12.1, "partner_thickness_A": 8.9, "wire_atoms_in_a_full_layer": 26, "wire_atoms_added_at_the_interface": 0, "wires_outer_layers": [{"atoms": 26, "spacing_from_the_partners_first_layer_A": 1.68}], "pairs_across_the_interface": {"Al-N": {"shortest_A": 1.88, "within_2.3_A": {"pairs_per_nm2": 9.2, "mean_A": 2.01}}, "Al-Ti": {"shortest_A": 2.77, "within_3.37_A": {"pairs_per_nm2": 12.8, "mean_A": 3.13}}, "Ru-N": {"shortest_A": 1.94, "within_2.6_A": {"pairs_per_nm2": 14.1, "mean_A": 2.15}}, "Ru-Ti": {"shortest_A": 2.65, "within_3.67_A": {"pairs_per_nm2": 20.2, "mean_A": 3.22}}}, "work_of_separation_J_m2": 2.64, "work_of_parting_one_layer_within_the_wire_J_m2": 4.56, "found_by": "learned potentials' searches over translations and the number of the wire's formula units, with the lowest forms relaxed in r²SCAN. The orientation and termination were chosen, and the interface was kept sharp."}, "in_the_perfect_crystal": [{"form": "in place of Ru", "r²SCAN": {"site_without_the_guest": {"neighbours": "8 Al at a mean 2.58 Å and 6 Ru at a mean 2.98 Å", "Voronoi_volume_A3": 13.3}, "guest_to_neighbours_A": {"Ru": [2.63, 2.66, 2.75, 2.96, 3.02, 3.03], "Al": [2.66, 2.7, 2.73, 2.73, 2.76, 2.76, 2.79, 2.81]}, "guest_Voronoi_volume_A3": 14.3, "largest_move_of_the_host_A": 0.26, "guest_Bader_charge_e": -0.28, "guest_Hirshfeld_moment_muB": 0.0}, "PBEsol": {"guest_Hirshfeld_moment_muB": 0.0}, "RPBE": {"guest_Hirshfeld_moment_muB": 0.0}}], "at_the_interface": [{"form": "in place of Ru, 0.6 Å from the plane", "such_places_per_nm2": 0.61, "r²SCAN": {"site_without_the_guest": {"neighbours": "3 N at a mean 2.25 Å and 6 Al at a mean 2.67 Å", "Voronoi_volume_A3": 12.2}, "guest_to_neighbours_A": {"N": [2.03, 2.12, 2.22], "Al": [2.62, 2.65, 2.81, 2.81, 2.88, 2.9]}, "guest_Voronoi_volume_A3": 12.4, "largest_move_of_the_host_A": 0.16, "guest_Bader_charge_e": 0.43, "guest_Hirshfeld_moment_muB": 0.0, "segregation_energy_eV": -1.21}, "PBEsol": {"guest_Hirshfeld_moment_muB": 0.0}, "RPBE": {"guest_Hirshfeld_moment_muB": 0.0}}, {"form": "in place of Ru, 0.7 Å from the plane", "such_places_per_nm2": 0.61, "r²SCAN": {"site_without_the_guest": {"neighbours": "2 N at a mean 2.16 Å, 6 Al at a mean 2.64 Å and 3 Ti at a mean 3.11 Å", "Voronoi_volume_A3": 12.4}, "guest_to_neighbours_A": {"N": [2.07, 2.09, 2.25], "Al": [2.69, 2.69, 2.72, 2.73, 2.87, 2.89], "Ti": [2.8, 2.96, 3.14]}, "guest_Voronoi_volume_A3": 12.4, "largest_move_of_the_host_A": 0.18, "guest_Bader_charge_e": 0.46, "guest_Hirshfeld_moment_muB": 0.0, "segregation_energy_eV": -1.09}}, {"form": "in place of Ru, 0.7 Å from the plane", "such_places_per_nm2": 0.61, "r²SCAN": {"site_without_the_guest": {"neighbours": "2 N at a mean 2.10 Å, 6 Al at a mean 2.64 Å and 1 Ti at a mean 2.74 Å", "Voronoi_volume_A3": 12.1}, "guest_to_neighbours_A": {"N": [2.01, 2.04], "Ru": [2.63, 2.71, 3.01, 3.04], "Al": [2.73, 2.73, 2.74, 2.75, 2.76, 2.79]}, "guest_Voronoi_volume_A3": 12.3, "largest_move_of_the_host_A": 0.34, "guest_Bader_charge_e": 0.66, "guest_Hirshfeld_moment_muB": 0.0, "segregation_energy_eV": -1.07}}, {"form": "in place of Ru, 0.7 Å from the plane (the tightest site)", "such_places_per_nm2": 0.61, "r²SCAN": {"site_without_the_guest": {"neighbours": "3 N at a mean 2.24 Å, 6 Al at a mean 2.63 Å, 1 Ti at a mean 2.65 Å and 4 Ru at a mean 3.00 Å", "Voronoi_volume_A3": 11.9}, "guest_to_neighbours_A": {"N": [2.03, 2.2, 2.25], "Al": [2.63, 2.68, 2.7, 2.72, 2.78, 2.79], "Ti": [2.69]}, "guest_Voronoi_volume_A3": 12.0, "largest_move_of_the_host_A": 0.15, "guest_Bader_charge_e": 0.39, "guest_Hirshfeld_moment_muB": 0.0, "segregation_energy_eV": -0.74}}, {"form": "in place of Ru, 2.9 Å from the plane", "such_places_per_nm2": 0.61, "r²SCAN": {"site_without_the_guest": {"neighbours": "8 Al at a mean 2.60 Å and 6 Ru at a mean 2.97 Å", "Voronoi_volume_A3": 13.3}, "guest_to_neighbours_A": {"Ru": [2.49, 2.5, 2.62, 3.09], "Al": [2.71, 2.71, 2.71, 2.72, 2.81, 2.83, 2.83, 2.91]}, "guest_Voronoi_volume_A3": 14.2, "largest_move_of_the_host_A": 0.37, "guest_Bader_charge_e": 0.01, "guest_Hirshfeld_moment_muB": 0.0, "segregation_energy_eV": -0.7}}, {"form": "in place of Ru, 0.9 Å from the plane", "such_places_per_nm2": 0.61, "r²SCAN": {"site_without_the_guest": {"neighbours": "1 N at a mean 1.98 Å and 6 Al at a mean 2.59 Å", "Voronoi_volume_A3": 12.8}, "guest_to_neighbours_A": {"N": [1.94], "Ru": [2.48, 2.57, 2.75], "Al": [2.67, 2.72, 2.74, 2.76, 2.77, 2.88]}, "guest_Voronoi_volume_A3": 13.0, "largest_move_of_the_host_A": 0.32, "guest_Bader_charge_e": 0.53, "guest_Hirshfeld_moment_muB": 0.0, "segregation_energy_eV": -0.67}}, {"form": "in place of Ru, 2.9 Å from the plane (the roomiest site)", "such_places_per_nm2": 0.61, "r²SCAN": {"site_without_the_guest": {"neighbours": "8 Al at a mean 2.59 Å and 6 Ru at a mean 2.97 Å", "Voronoi_volume_A3": 13.3}, "guest_to_neighbours_A": {"Ru": [2.51, 2.55, 2.59, 3.1, 3.11], "Al": [2.69, 2.7, 2.7, 2.7, 2.81, 2.81, 2.82, 2.9]}, "guest_Voronoi_volume_A3": 14.2, "largest_move_of_the_host_A": 0.36, "guest_Bader_charge_e": -0.05, "guest_Hirshfeld_moment_muB": 0.0, "segregation_energy_eV": -0.48}}], "lowest_form": {"segregation_energy_eV": {"r²SCAN": -1.21, "PBEsol": -1.51, "RPBE": -1.27}, "agreement": "The methods agree on the sign. In r²SCAN, PBEsol and RPBE the interface binds the guest. They span 0.30 eV, or 20% of the largest."}, "cohesion": {"method": "The cell is parted between its two materials by 13 Å of vacuum, with a dipole correction, and relaxed. The change in the work of separation is the guest's energy on the faces less that in its lowest form at the interface (Rice and Wang's measure), so a positive one strengthens it and a negative one embrittles it. This is ideal brittle parting, with no plasticity, and it matters only as far as the guest gathers there. r²SCAN relaxed 5 of the potential's forms on the faces. The two materials stay joined at the cell's second interface.", "lab_check": "This sort missed its lab check, of the sign of a guest's effect on adhesion. With the guest in the lowest form that counted on either face, r²SCAN (in some cases r²SCAN+rVV10) had the right sign in 12 of 13 cases where it lowers a measured adhesion, and in 6 of 11 where it raises one (3 of 11 before we found values on oxides' faces unsound, and stopped counting them). With the guest kept on the wire's face those were 9 of 13 and 9 of 11. Most of the measurements are loose, and a bare face can be far more reactive than a real one.", "doubts": ["Some of these results are doubtful; see the notes after them."], "with_the_guest_on_the_face_of_the_wire": {"form": "in place of Ru, 1.8 Å beneath the outermost plane of the face of RuAl", "r²SCAN": {"site_without_the_guest": {"neighbours": "8 Al at a mean 2.57 Å and 6 Ru at a mean 2.98 Å", "Voronoi_volume_A3": 13.1}, "guest_off_that_site_A": 0.36, "guest_to_neighbours_A": {"Ru": [2.41, 2.42, 2.91, 2.92], "Al": [2.75, 2.75, 2.76, 2.76, 2.76, 2.76, 2.88, 2.88]}, "guest_Voronoi_volume_A3": 14.3, "largest_move_of_the_host_A": 0.48, "guest_Bader_charge_e": 0.01, "guest_Hirshfeld_moment_muB": 0.01, "change_in_work_function_eV": -0.05, "segregation_energy_eV": -1.0}, "PBEsol": {"guest_Hirshfeld_moment_muB": 0.0}, "RPBE": {"guest_Hirshfeld_moment_muB": 0.0}, "change_in_work_of_separation_eV_per_guest": {"r²SCAN": 0.21, "PBEsol": 0.48, "RPBE": 0.33}, "at_this_coverage": {"r²SCAN": {"J_m2": 0.02, "percent_of_the_clean_work": 0.8}}, "agreement": "The methods agree on the sign. In r²SCAN, PBEsol and RPBE it raises the work of this parting, which isn't the easiest. They span 0.27 eV, or 56% of the largest."}, "with_the_guest_on_the_face_of_the_other_material": {"form": "1.0 Å beyond the outermost plane of the face of TiN, with one Ru site left empty on the other face", "r²SCAN": {"site_without_the_guest": {"neighbours": "6 Al at a mean 2.58 Å and 4 Ru at a mean 2.98 Å"}, "guest_to_neighbours_A": {"N": [1.83, 1.83, 1.84]}, "largest_move_of_the_host_A": 0.38, "guest_Bader_charge_e": 1.93, "guest_Hirshfeld_moment_muB": 0.82, "change_in_work_function_eV": -0.94, "segregation_energy_eV": -1.28}, "PBEsol": {"guest_Hirshfeld_moment_muB": 0.73}, "RPBE": {"guest_Hirshfeld_moment_muB": 0.79}, "change_in_work_of_separation_eV_per_guest": {"r²SCAN": -0.07, "PBEsol": -0.5, "RPBE": -0.03}, "at_this_coverage": {"r²SCAN": {"J_m2": -0.01, "percent_of_the_clean_work": -0.3}}, "agreement": "In r²SCAN and PBEsol it lowers the work of separation of the interface. In RPBE the value is within 0.05 eV of zero. They span 0.47 eV, or 94% of the largest."}, "notes_on_the_results": {"doubts": ["In r²SCAN, on the faces, the cell without the guest is magnetic, which may be an artefact."]}}, "structure": {"about": "The lowest form at the interface, relaxed in r²SCAN, in Å, from the guest outwards. The interface is normal to z.", "cell": [[-2.983, 8.436, 0.0], [-17.896, -4.218, 0.0], [0.043, -0.632, 20.997]], "atoms": "W 0.00 0.00 0.00; N -1.54 -0.46 1.25; N 1.46 -1.04 1.14; N 0.49 1.82 1.19; Al 1.56 2.06 -0.47; Al -1.64 2.03 -0.46; Al -1.50 -2.35 -0.33; Al 1.50 -2.35 -0.35; Al 1.52 -0.17 -2.44; Al -1.52 -0.17 -2.46; Ti -1.18 1.33 2.32; Ti -0.21 -1.57 2.48; Ru 2.98 -0.15 -0.14; Ru -2.97 -0.23 -0.25; Ti 1.84 0.70 2.29; Ru -0.02 1.88 -2.36; Ru -0.02 -2.22 -2.30; N -0.55 -3.15 1.31; N 0.16 0.17 3.60; N -2.50 2.47 1.27; N 3.50 1.31 1.31; Ti -3.13 -0.89 2.39; Ru -0.02 4.04 -0.41; Ti 2.79 -2.08 2.44; Ti 0.81 3.51 2.35; Ru 3.01 1.92 -2.43; Ru -3.04 1.91 -2.42; Ru -0.01 -4.41 -0.29; Ru 2.95 -2.27 -2.40; Ru -2.98 -2.26 -2.42; Ru -0.01 -0.18 -4.52; N -1.84 -2.06 3.64; N -3.53 -2.69 1.26; N -4.46 0.33 1.18; N 1.15 -2.63 3.65; N -2.83 0.75 3.63; N 2.49 -3.71 1.39; N -0.85 2.98 3.63; N 3.16 -0.40 3.63; N 2.14 2.36 3.67; Al 4.45 1.97 -0.35; N 4.52 -1.52 1.25; Ti -2.21 -3.74 2.34; Al -4.55 1.92 -0.28; Ti 0.82 -4.29 2.34; Al -1.55 4.04 -2.46; Al 1.48 4.04 -2.52; N 2.48 4.06 1.49; Al -4.46 -2.32 -0.43; Ru 2.94 4.08 -0.41; Al 4.46 -2.33 -0.47; Al 4.47 -0.18 -2.46; Ti -1.53 -0.35 4.86; Al 1.47 1.93 -4.53; Al -1.51 1.93 -4.53; Al -4.51 -0.19 -2.48; Ti 0.49 1.83 4.81; Ti 1.49 -0.95 4.87; Ti -4.17 1.91 2.47; Al -1.51 -4.38 -2.42; Al 1.47 -2.28 -4.52; Al -1.49 -2.28 -4.53; Ru -2.99 -4.38 -0.28; Ti 4.83 0.12 2.34; Ti 3.83 2.97 2.41; Ru 2.98 -0.18 -4.55; Ru -3.00 -0.18 -4.56; Ti -0.49 -3.18 4.87; Ti -2.50 2.41 4.82; Ru 5.94 -0.15 -0.32; Ru -5.97 -0.25 -0.20; Ru -0.03 4.04 -4.55; Ti 3.48 1.23 4.86; N -0.84 -4.84 3.66; N -4.81 -1.44 3.64; N -0.17 -1.50 6.05; N -1.18 1.31 6.04; Ru -0.02 -4.39 -4.53; N -5.45 2.93 1.36; N 1.81 0.74 6.05; N 4.13 -3.24 3.67; Ti -3.48 -2.56 4.85; Ti -5.18 -3.13 2.37; Al 4.51 4.04 -2.51; Ti -6.11 -0.31 2.45; N 5.14 1.78 3.73; Ti 2.46 -3.75 4.85; N 5.48 3.41 1.46; Ti -4.50 0.24 4.89; N 6.47 0.79 1.39; Al 4.50 1.93 -4.54; Al -4.50 1.93 -4.54; Ru -5.95 1.91 -2.37; Ru 5.99 1.93 -2.38; Al -4.45 -4.40 -2.49; Al 4.46 -2.30 -4.54; Ru 2.98 4.02 -4.58; Al -4.49 -2.29 -4.55; N -3.82 -4.26 3.67; Ti 4.48 -1.56 4.89; Al 1.48 -0.18 -6.66; Al -1.50 -0.19 -6.65; Ru -5.97 -2.29 -2.43; Ru 5.97 -2.29 -2.44; Ti 5.80 -2.70 2.43; Ti 2.47 4.08 4.93; N -3.15 -0.88 6.07; N -6.49 -1.95 1.28; Ru -0.03 1.93 -6.64; Ru -2.98 -4.39 -4.54; N -5.82 1.36 3.68; Ru 0.00 -2.29 -6.63; N 2.81 -2.12 6.09; N 0.82 3.52 6.05; Ru 5.93 4.02 -0.38; N 4.14 4.58 3.73; N 6.13 -1.01 3.68; Ti 0.15 0.18 7.32; Ru -5.93 -4.45 -0.38; N -2.16 -3.70 6.08; N 0.82 -4.31 6.05; N -5.49 -4.86 1.47; Ru 5.96 -0.18 -4.57; Ru 2.97 1.92 -6.64; Ru -5.98 -0.19 -4.56; Ru -3.00 1.93 -6.65; N -7.47 0.82 1.17; N -4.15 1.90 6.09; Ru -3.01 -2.30 -6.63; Ru 2.97 -2.30 -6.66; Ti 6.82 2.35 2.52; Al -7.47 1.91 -0.45; Al 7.50 1.90 -0.23; N 4.80 0.11 6.10; Al -7.41 -2.33 -0.40; N 3.82 2.95 6.12; Al 7.47 -2.26 -0.42; Al 7.42 -0.19 -2.49; Al -7.46 -0.19 -2.48; Ti -0.86 2.96 7.26; Ti -1.77 -2.03 7.44; Al 1.45 4.03 -6.68; Ti -2.82 0.78 7.38; N 7.48 -2.24 1.47; Ti -5.49 3.03 4.88; Al -1.51 4.04 -6.68; Ti -7.15 2.50 2.44; Ti 3.13 -0.42 7.33; Ti 1.18 -2.64 7.48; Ti 2.13 2.34 7.38; Al 4.47 -0.19 -6.68; Al -4.51 -0.19 -6.68; Ti 7.76 -0.48 2.30; Al -1.49 -4.40 -6.67; Ti 5.81 5.13 2.46; Ti 6.48 0.64 4.92; Ti 5.47 3.48 4.97; Ti -6.46 -1.95 4.91; N 1.45 -0.89 8.31; N -1.47 -0.30 8.37; Ru 5.98 4.03 -4.57; N 0.48 1.89 8.32; N -6.79 -3.65 3.70; N -5.14 -3.09 6.11; N -6.12 -0.28 6.10; N -7.78 -0.81 3.68; Ru -5.96 -4.40 -4.59; Ti -5.47 -4.78 4.92; Ti -0.81 -4.86 7.27; Ru -0.03 -0.19 -8.79; Al 7.50 4.03 -2.47; Ti -8.14 -2.49 2.50; Ti -4.79 -1.42 7.34; N 5.79 -2.73 6.16; Ru -8.89 -0.22 -0.31; Al -7.44 1.93 -4.55; N -0.47 -3.23 8.32; Al 7.46 1.92 -4.54; Ti -7.44 0.83 4.90; Al 4.47 4.03 -6.67; N 7.14 4.00 3.74; N 8.44 2.81 1.36; Al -7.43 -4.41 -2.56; N 8.13 1.17 3.73; Al 1.45 1.91 -8.70; Al 7.45 -2.30 -4.56; Ru 9.04 -0.18 -0.45; Al -7.48 -2.30 -4.55; Al -1.54 -2.29 -8.66; Al -1.56 1.92 -8.75; N 3.48 1.24 8.31; Ti 4.11 -3.24 7.44; N -2.48 2.50 8.42; Ru -5.97 1.93 -6.66; Ru 5.98 1.92 -6.66; Al 1.52 -2.29 -8.74; Al -4.48 -4.41 -6.67; Ti 5.14 1.73 7.41; Ti 7.46 -2.19 4.92; Ti -7.18 -5.31 2.33; Ru 5.95 -2.30 -6.67; Ru -5.99 -2.30 -6.68; Ru -3.03 -0.18 -8.76; Ru 2.97 -0.19 -8.80; Ti -3.76 -4.22 7.40; N -3.46 -2.49 8.31; N 7.42 5.61 1.39; Ti -9.11 0.31 2.41; Ru 8.93 1.90 -2.40; Ti -5.81 1.39 7.33; Ru -8.93 1.92 -2.46; N 6.81 2.31 6.15; N 9.42 0.10 1.46; Ru 8.96 -2.29 -2.43; N 2.47 -3.91 8.39; Ti 6.14 -1.04 7.33; N 4.36 -1.56 8.48; Al 7.50 6.10 -0.46; N -4.46 0.27 8.61; N 2.46 4.02 8.48; Ti 4.12 4.59 7.50; Ru -0.05 4.03 -8.84; N -7.13 2.53 6.14; N -8.79 1.97 3.71; N 5.80 5.13 6.18; N 7.79 -0.51 6.14; Al 4.48 1.92 -8.69; N 9.12 -1.63 3.73; Al -4.49 1.93 -8.73; Al -7.46 -0.19 -6.68; Al 7.45 -0.19 -6.69; Ru 8.93 -0.18 -4.59; Ru -8.95 -0.19 -4.57; Al -4.52 -2.30 -8.73; Al 4.47 -2.31 -8.76; Ru 2.95 4.02 -8.79; Ru -2.99 4.06 -8.83; Ti 8.46 2.89 4.94; Ru 0.07 1.32 10.17; Ru -3.01 -4.41 -8.79; Al 1.51 -0.84 10.19; N -2.45 -5.40 8.50; Al -1.52 -0.77 10.23; N -8.11 -2.52 6.13; Ti 7.50 5.65 4.92; N 6.46 0.56 8.40; Ru -3.02 1.33 10.09; Ru -0.08 -2.93 10.22; Ti 9.44 0.03 4.93; Ru 5.98 -0.22 -8.83; Ti -6.74 -3.62 7.44; Al -1.51 3.44 10.00; Al 7.45 6.15 -4.56; Ru -6.01 -0.18 -8.85; Ti -7.78 -0.83 7.32; Ru 3.07 1.27 10.21; N 5.51 3.47 8.56; N -6.48 -1.85 8.42; N -7.12 -5.30 6.15; Al 7.47 4.03 -6.68; Al 1.55 3.37 10.15; Ru 5.96 6.14 -6.67; Ru 3.07 -2.94 10.07; Al -7.48 -4.41 -6.69; Ru -3.01 -2.88 10.16; N -9.10 0.33 6.15; Ti 7.12 3.96 7.39; Ti 8.14 1.15 7.45; N -5.42 -4.67 8.52; Al -4.45 -0.81 10.23; Al 4.53 -0.80 10.22; Ru -8.95 1.92 -6.66; Ru 8.95 1.91 -6.69; Ru 5.98 4.05 -8.78; N -7.47 0.75 8.61; Al -1.53 -5.00 10.18; Ru -5.99 -4.44 -8.80; N 7.46 -2.09 8.60; Ti -8.77 1.99 7.36; Al -7.44 1.92 -8.73; Al 7.48 1.92 -8.77; Ru -5.95 1.36 9.98; Al 4.54 3.34 10.26; Al 7.44 -2.32 -8.77; Al -7.47 -2.31 -8.80; Ti 9.16 -1.63 7.39; Ru 6.00 1.29 10.18; Ru -5.95 -2.97 10.06; Ru 6.08 -3.02 9.98; Al -4.48 -5.01 10.22; N 8.45 2.85 8.51; Al -7.38 -0.82 10.06; Ru -8.93 -0.16 -8.83; Ru 8.94 -0.22 -8.85; Al 7.48 -0.79 10.12; N 7.53 5.68 8.52; N 9.50 0.00 8.50; Ru 6.06 5.42 9.92; Al 7.44 6.14 -8.75; Al 7.55 3.36 10.21; Ru -8.94 1.36 10.02; Ru 8.95 1.31 10.07; Al -7.49 -5.00 10.14"}, "run_times": ["relaxations with the learned potential PET-MAD, which propose the guest's sites, 3 runs (128 to 303 atoms): 70 to 1,013 s each on 16 vCPUs (AMD EPYC, Intel Xeon).", "r²SCAN relaxation, 2 runs (128 atoms): 128 to 138 s each on 8 vCPUs (AMD EPYC).", "r²SCAN single point, with a search for lower electronic states, in the DFT code, 2 runs (128 to 303 atoms): 37 to 233 s each on one H200.", "r²SCAN single point, with a search for lower electronic states, in the DFT code (128 atoms): 376 s on 16 vCPUs (AMD EPYC).", "PBEsol stresses of the perfect crystal, for its lattice, in the DFT code (2 atoms): 5 s on 16 vCPUs (AMD EPYC).", "PBEsol single point, with a search for lower electronic states, in the DFT code (128 atoms): 122 s on 16 vCPUs (Intel Xeon).", "PBEsol single point, with a search for lower electronic states, in the DFT code, 3 runs (128 to 303 atoms): 22 to 68 s each on one H200.", "RPBE stresses of the perfect crystal, for its lattice, in the DFT code (2 atoms): 5 s on 16 vCPUs (AMD EPYC).", "RPBE single point, with a search for lower electronic states, in the DFT code (128 atoms): 283 s on 16 vCPUs (Intel Xeon).", "RPBE single point, with a search for lower electronic states, in the DFT code, 5 runs (128 to 303 atoms): 24 to 83 s each on one H100.", "r²SCAN relaxation, 9 runs (303 atoms): 438 to 1,697 s each on 16 vCPUs (AMD EPYC, AMD EPYC 9755, Intel Xeon, Intel Xeon 6975P-C, Intel Xeon Platinum 8259CL).", "r²SCAN single point, with a search for lower electronic states, in the DFT code (303 atoms): 1,248 s on 32 vCPUs (AMD EPYC).", "r²SCAN single point, with a search for lower electronic states, in the DFT code, 12 runs (303 atoms): 77 to 346 s each on one H100.", "PBEsol single point, with a search for lower electronic states, in the DFT code, 4 runs (303 atoms): 37 to 77 s each on one H100.", "RPBE single point, with a search for lower electronic states, in the DFT code, 2 runs (303 atoms): 43 to 70 s each on one H200.", "r²SCAN relaxation (303 atoms): 37 s on one H200.", "r²SCAN relaxation, 9 runs (303 atoms): 26 to 88 s each on one H100."]}